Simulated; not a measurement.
{"formula": "Li3Ce2MnSe6", "space_group": "C2/m", "property": "band gap", "method": {"name": "HSE06, without phonons or spin–orbit coupling", "program": "The DFT code, with its own PAW data", "known_error": "In our tests on 44 magnetic insulators of 3d metals, HSE06 missed the measured gap, mostly an edge of absorption, by 0.7 eV on average, and was usually too wide."}, "notes": ["HSE06 can hold up moments and open a false gap in a compound that is really a metal, as many with one d electron or a mixed valence are.", "The remaining notes are on the crystal's structure and ground state.", "r²SCAN leaves the 4f electron of trivalent Ce at the Fermi level, which can make an insulator a metal. A partly filled 4f shell has several states in r²SCAN, and a calculation can end in one that is up to 0.1 eV per atom above the lowest.", "Without a U, r²SCAN can turn an insulating sulfide or selenide with moments into a metal, as r²SCAN did GaV₄S₈ in our tests, though most such metals had no gap in HSE06 either.", "r²SCAN can give a metal moments that are too large, or that the real one lacks, and can choose the wrong order."], "caution": "The crystal's structure or ground state is in some doubt; see the notes after the results.", "structure": {"cell": {"a": 7.044, "b": 12.201, "c": 6.877, "beta": 109.85}, "sites": [["Li", "2a", 0, 0, 0], ["Li", "4g", 0, 0.3375, 0], ["Ce", "4h", 0, 0.1672, 0.5], ["Mn", "2d", 0, 0.5, 0.5], ["Se", "4i", 0.2622, 0, 0.7495], ["Se", "8j", 0.2441, 0.3397, 0.7518]], "relaxed_in": "r²SCAN", "starting_structure": "a calculated one from the Alexandria database"}, "values": {"band_gap_eV": 1.22, "gap_type": null, "least_direct_gap_eV": null}, "ground_state": {"method": "r²SCAN", "program": "dft", "energy_above_hull_meV_per_atom": 25, "band_gap_eV": 0.0, "magnetic_order": "ferromagnetic", "kind_of_order_is_decided_in_this_method": false}, "notes_on_the_results": {"notes": ["By itself the majority spin has a gap of 1.22 eV, and the minority spin one of 1.89.", "The band edges were sought over the whole zone, but the least direct gap wasn't.", "HSE06's state is the lowest that the DFT code found in a search among other orbitals, spin states and valences, in the ground state's cell and magnetic order.", "It lies 14 meV per atom below the state that HSE06 reaches without a search, which has no gap.", "Atoms of Ce whose moments are alike in size in r²SCAN, at about 0.63 μB, have from 0.10 to 1.01 μB in it.", "Its electrons have less symmetry than the structure, which wasn't relaxed in that state.", "A distortion would probably widen the gap.", "The DFT code warns that a still lower state of the electrons may exist.", "The search can miss a lower state, and doesn't try orders of the charges or orbitals that need a larger cell.", "The gap is from a k-mesh of 64 points, and changes by under 1% on one of 216.", "The structure was relaxed as a metal's, since r²SCAN leaves it no gap.", "The remaining notes are on the crystal's structure and ground state.", "The magnetic order is undecided, since an order that lay near or below parallel spins in rougher runs has no final run on this structure.", "The ground state's Fermi level lies less than 0.1 eV below a gap of about 0.6 eV, with 1 hole between them for every 12 atoms."]}, "run_times": {"this_property": ["HSE06 single point (12 atoms, 4×4×4 k-mesh, spin-polarised): 4.0 min on 16 vCPUs (Intel Xeon).", "HSE06 search for a lower state of the electrons (12 atoms, 4×4×4 k-mesh, spin-polarised): 41 min on 16 vCPUs (Intel Xeon).", "HSE06 single point with a search for the band edges (12 atoms, 4×4×4 k-mesh, spin-polarised): 2.0 min on 16 vCPUs (Intel Xeon).", "HSE06 single point with a search for the band edges, on a denser k-mesh (12 atoms, 6×6×6 k-mesh, spin-polarised): 8.8 min on 16 vCPUs (Intel Xeon).", "Together these used 15 vCPU-hours."]}}